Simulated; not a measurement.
{"formula": "InTi3S6", "space_group": "P-3m1", "property": "optical response and colour of a metal", "method": {"name": "r²SCAN+rVV10", "program": "dft", "known_error": "In our tests on 21 metals, its reflectance near 633 nm missed the measured one by 4 percentage points in the median, but by 19 to 28 in copper, TiN and AuAl₂, and in an earlier test by 38 in VN."}, "notes": ["The spectrum is that of independent particles, without local fields or spin–orbit coupling. The free electrons' damping isn't calculated, but taken as 0.1 eV. The transitions between bands are smeared by 0.1 eV, and their lifetimes, which would smooth peaks and dips, are left out.", "A reflectance is a flat surface's at normal incidence, and the colour is that of its mirror reflection in daylight. They and ε are means over polarisations. The film is free-standing and has that mean ε, and the sunlight is AM1.5G. The sphere is far smaller than the wavelength, and a value for a range is a mean over photon energy. The dip is the lowest clear local minimum from 390 to 750 nm, and its place is only rough.", "Local fields would change ε most for light polarised perpendicular to its layers.", "The lowest plasmon is taken as the first energy at which ε₁ rises through zero with an ε₂ under 2, or under 5 if that zero is sharp. The strongest peak of energy loss can lie far higher."], "caution": "The crystal's structure or ground state is in some doubt; see the notes after the results.", "structure": {"cell": {"a": 3.404, "c": 19.628}, "sites": [["In", "1a", 0, 0, 0], ["Ti", "1b", 0, 0, 0.5], ["Ti", "2c", 0, 0, 0.2093], ["S", "2d", "1/3", "2/3", 0.1348], ["S", "2d", "1/3", "2/3", 0.4282], ["S", "2d", "1/3", "2/3", 0.7201]], "relaxed_in": "r²SCAN+rVV10", "starting_structure": "a calculated one, made by putting other elements into a structure from the Materials Project or the Crystallography Open Database and relaxing it with the learned potential PET-OMat"}, "values": {"unscreened_plasma_energy_of_free_electrons_eV": 2.62, "least_unscreened_plasma_energy_over_polarisations_eV": 0.59, "polarisation_of_plasmon_and_onset": "across c", "lowest_plasmon_eV": 7.64, "interband_onset_eV": null, "reflectance_percent": {"450 nm": 33, "550 nm": 41, "633 nm": 44, "650 nm": 43}, "permittivity_at_633_nm": {"ε1": 6.2, "ε2": 16}, "dip_in_reflectance": {"wavelength_nm": 400, "reflectance_percent": 27}, "interband_ε2": {"0.5 eV": 6.3, "0.75 eV": 16, "1 eV": 15, "1.25 eV": 9.7, "1.5 eV": 10, "2 eV": 16, "3 eV": 5.5, "5 eV": 10}, "colour_CIELAB": {"L*": 71, "a*": -2, "b*": 11, "C*": 11}, "sunlight_absorbed_by_an_opaque_piece_percent": 60, "daylight_through_a_10_nm_film_percent": 36, "width_of_hyperbolic_range_eV": 0.0, "absorption_of_a_small_sphere_in_water_um2_per_um3": {"400 to 700 nm": 17, "700 to 1350 nm": 6.0}, "mean_interband_ε2_from_800_to_2500_nm": 12}, "ground_state": {"method": "r²SCAN+rVV10", "program": "dft", "energy_above_hull_meV_per_atom": 62, "magnetic_order": "none"}, "notes_on_the_results": {"notes": ["The free electrons' plasma energy is 2.62 eV (3.2 across c and 0.6 along c). The plasmon is given for light polarised across c, where the crystal conducts best. That polarisation's ε₁ first rises through zero at 0.58 eV, but with an ε₂ of 9.8 that is too damped to count as a plasmon. The lowest zero that is sharp, or has little loss, is the plasmon at 7.64 eV. By axis, the lowest plasmons are: 7.64 eV (a zero at 0.58 eV is too damped) across c and none under 8 eV along c.", "Up to 8 eV, the mean ε₂ of the transitions between bands has local peaks of 21 at 0.9 eV, 16 at 2.0 eV and 12 at 4.5 eV. For light polarised across c, the ε₂ of the transitions between bands is already over 1 at 0.3 eV, the lowest energy that is looked at, so no onset is given. A clear window, in which it stays under 1 just above the plasmon, is looked for only where the plasmon lies under 5 eV.", "At 633 nm, by axis, ε is 5.7 + 21i across c and 7.0 + 6.7i along c. Depending on the polarisation, it reflects 51% across c and 30% along c, a contrast of 21 points.", "Between 0.5 and 5 eV, a small sphere of it in water absorbs with its most prominent peak at 2.80 eV, where its cross-section for each volume is 25 μm² per μm³ and ε is 0.65 + 7.1i for the polarisation that absorbs most. By 5 eV that cross-section has risen further, to 48. The sphere's plasmon needs ε₁ near −3.5 and a small ε₂.", "From 4.59 eV to 5.28 eV, ε₁ is negative for one polarisation and positive for another, and that is the widest of several such stretches. But to count as hyperbolic it has to be larger in size than ε₂ in both, and no such range is 0.05 eV wide. Within that stretch it comes nearest at 5.13 eV, where ε is −2.2 + 8.5i across c and 3.7 + 14i along c.", "The remaining notes are on the crystal's structure and ground state.", "The crystal's relaxation moved far from the starting structure."]}, "run_times": {"this_property": ["r²SCAN+rVV10 single point with independent-particle optics (10 atoms, 441 k-points, 116 bands, k·p interpolation between the k-points): 2.3 min on 4 vCPUs (Intel Xeon)."]}}